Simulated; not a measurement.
{"formula": "GaAl2N3", "space_group": "Cm", "property": "dielectric response", "method": {"name": "r²SCAN perturbation theory, at 0 K", "program": "dft", "known_error": "In our tests against measurements, in r²SCAN, electronic permittivities of main-group and closed-shell compounds were typically 4% too high (65 crystals), and static ones under 20 were 4% off (85, mostly measured at room temperature)."}, "notes": ["The indices and the reflectance, at normal incidence, hold well below the gap and above the vibrations, and the polarisability is by Clausius and Mossotti's relation. A single permittivity is a mean over directions, and the single index and the reflectance follow from the mean electronic permittivity. The principal indices are listed lowest first, and the birefringence is their spread.", "Tensors have x along a and y in the plane of a and b, and a Born tensor is that of the atom at its site's listed position, with a row for each direction of the field. An element's sites are numbered in the structure's order.", "The listed frequencies are harmonic, at Γ and transverse, with each degenerate set given once. Stability away from Γ wasn't calculated.", "The static permittivity is for a cell that keeps its shape, so it leaves out any part from a piezoelectric strain.", "The remaining notes are on the crystal's structure and ground state.", "The gap in r²SCAN is typically 20 to 30% too narrow, by our tests."], "caution": "Some of these results are doubtful; see the notes after them.", "values": {"static_permittivity": 8.69, "electronic_permittivity": 4.56, "ionic_permittivity": 4.12, "refractive_index": 2.14, "principal_refractive_indices": [2.123, 2.125, 2.162], "birefringence": 0.039, "reflectance_below_the_gap": 0.131, "electronic_polarisability_Å3_per_formula_unit": 8.35, "static_permittivity_tensor": [[9.21, 0, -0.49], [0, 8.29, 0], [-0.49, 0, 8.56]], "electronic_permittivity_tensor": [[4.64, 0, -0.07], [0, 4.51, 0], [-0.07, 0, 4.54]], "born_charges_e": [{"site": "Ga1", "mean": 2.59, "tensor": [[2.6, 0, -0.03], [0, 2.63, 0], [0.07, 0, 2.55]]}, {"site": "Ga2", "mean": 2.6, "tensor": [[2.63, 0, 0.02], [0, 2.62, 0], [-0.1, 0, 2.53]]}, {"site": "Al1", "mean": 2.6, "tensor": [[2.71, 0, -0.14], [0, 2.54, 0], [0.01, 0, 2.54]]}, {"site": "Al2", "mean": 2.63, "tensor": [[2.68, 0, -0.15], [0, 2.52, 0], [-0.16, 0, 2.7]]}, {"site": "Al3", "mean": 2.61, "tensor": [[2.59, 0, -0.02], [0, 2.51, 0], [-0.01, 0, 2.73]]}, {"site": "Al4", "mean": 2.59, "tensor": [[2.77, 0, -0.03], [0, 2.51, 0], [-0.17, 0, 2.5]]}, {"site": "N1", "mean": -2.55, "tensor": [[-2.69, 0, 0.09], [0, -2.49, 0], [0.09, 0, -2.49]]}, {"site": "N2", "mean": -2.65, "tensor": [[-2.75, 0, 0.01], [0, -2.51, 0], [0, 0, -2.68]]}, {"site": "N3", "mean": -2.58, "tensor": [[-2.7, 0, 0.12], [0, -2.48, 0], [0.07, 0, -2.56]]}, {"site": "N4", "mean": -2.65, "tensor": [[-2.59, 0, 0.06], [0, -2.69, 0], [0.03, 0, -2.68]]}, {"site": "N5", "mean": -2.57, "tensor": [[-2.6, 0, 0.05], [0, -2.52, 0], [0.11, 0, -2.59]]}, {"site": "N6", "mean": -2.62, "tensor": [[-2.66, 0, 0.02], [0, -2.64, 0], [0.06, 0, -2.55]]}], "infrared_active_frequencies_cm-1": [164, 176, 186, 197, 219, 243, 254, 280, 295, 311, 389, 438, 450, 453, 505, 583, 602, 605, 609, 611, 643, 650, 654, 658, 661, 668, 678, 679, 724, 726, 743, 776, 792], "permittivity_that_each_adds": [0.0, 0.0, 0.01, 0.01, 0.01, 0.0, 0.0, 0.0, 0.0, 0.02, 0.01, 0.02, 0.12, 0.0, 0.07, 0.42, 0.01, 1.21, 0.27, 0.2, 0.27, 0.14, 0.68, 0.22, 0.03, 0.01, 0.28, 0.04, 0.0, 0.01, 0.02, 0.0, 0.01], "other_optical_frequencies_cm-1": [], "highest_polar_longitudinal_frequency_cm-1": 871}, "measured": ["Measured on Al2GaN3 (alloy, P63mc): refractive index 2.174 (film, in the basal plane, prism coupling at 632.8 nm).", "Measured on Al2GaN3 (alloy, P63mc): refractive index 2.176 (film, in the basal plane, prism coupling at 632.8 nm)."], "structure": {"cell": {"a": 11.475, "b": 3.131, "c": 7.414, "beta": 104.81}, "sites": [["Ga", "2a", 0, 0, 0], ["Ga", "2a", 0.3325, 0, 0.6641], ["Al", "2a", 0.0556, 0, 0.6086], ["Al", "2a", 0.3866, 0, 0.2773], ["Al", "2a", 0.6655, 0, 0.3325], ["Al", "2a", 0.7208, 0, 0.945], ["N", "2a", 0.1281, 0, 0.8691], ["N", "2a", 0.1785, 0, 0.4785], ["N", "2a", 0.4621, 0, 0.5367], ["N", "2a", 0.5144, 0, 0.1574], ["N", "2a", 0.7913, 0, 0.2067], ["N", "2a", 0.8451, 0, 0.8202]], "relaxed_in": "r²SCAN", "starting_structure": "a calculated one from the Materials Project"}, "ground_state": {"method": "r²SCAN", "program": "dft", "energy_above_hull_meV_per_atom": 6, "magnetic_order": "none"}, "notes_on_the_results": {"notes": ["The k-mesh may be coarse for the vibrations. It wasn't refined further, since a small error in their forces would change the static permittivity by under 4%.", "Of the 4.12 that the ions add to the mean permittivity, 1.21 comes from the vibration at 605 cm⁻¹ (kinetic energy 60% N and 39% Al), 0.68 from that at 654 cm⁻¹ (68% N and 32% Al) and 0.42 from that at 583 cm⁻¹ (88% N and 11% Ga). The lowest vibration that adds 0.1 or more is at 450 cm⁻¹ (54% Al, 25% N and 21% Ga), and adds 0.12. The polar vibrations' mean frequency, weighted by what each adds and taken over inverse squares, is 614 cm⁻¹. That leaves out those under 450 cm⁻¹, which together add only 0.09.", "The lowest optical vibration's kinetic energy is 87% Ga and 10% N, and the highest one's 75% N and 24% Al."]}, "run_times": {"this_property": ["r²SCAN DFPT Γ-point phonons, permittivity and Born charges with their ground state (12 atoms, 81 k-points, 81-point k-mesh for the density and further k-points of its own for the field's response): 54 s on 4 vCPUs (Intel Xeon 6975P-C)."]}}